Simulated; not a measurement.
{"formula": "V2Co3Si", "space_group": "P6_3/mmc", "property": "magnetocrystalline anisotropy and orbital moments", "method": {"name": "r²SCAN with spin–orbit coupling, in the projected form, by second variation, summed by tetrahedra, without the spins' canting", "program": "dft", "known_error": "On 20 ferromagnetic metals in our tests, given their measured structures and orders, it had the measured easy direction for 16 and the anisotropy constant within a factor of two for 10, but another order can reverse its sign. r²SCAN has no unique form for spins that can tilt. On 60 random magnets with small cells, in the DFT code but with smearing, older PAW data and coarser k-meshes, the spin–orbit part in its multicollinear form, which we trust less, differed from the projected form's by a median of 21%, and had the other sign for 6."}, "notes": ["In the calculated order, spins are parallel out to 2.63 Å, and opposed in all of the Co–V pairs at 2.71 Å and in none of the V–V pairs at 2.72 Å. The real crystal's pattern can be another.", "The anisotropy is for 0 K, and includes the dipolar energy. We haven't tested the orbital moments against measurements.", "The remaining notes are on the crystal's structure and ground state.", "r²SCAN puts the magnetic metals Cr, Fe and Co too low in energy beside many of their compounds, so one that has been made can seem unstable, most of all where that element is among its competing phases.", "r²SCAN can give a metal moments that are too large, or that the real one lacks, and can choose the wrong order."], "structure": {"cell": {"a": 4.695, "c": 7.283}, "sites": [["V", "4f", "1/3", "2/3", 0.0634], ["Co", "6h", 0.8281, 0.6562, 0.25], ["Si", "2a", 0, 0, 0]], "relaxed_in": "r²SCAN", "starting_structure": "a calculated one from the Alexandria database"}, "values": {"anisotropy_constant_MJ_per_m3": -0.31, "anisotropy_energy_meV_per_magnetic_atom": -0.027, "easy_plane_at_right_angles_to": "c", "direction_is_clear_of_the_k_point_error": true, "orbital_moments_μB": {"spins along c": {"V": -0.012, "Co": 0.038}, "spins along a": {"V": -0.011, "Co": 0.035}}}, "ground_state": {"method": "r²SCAN", "program": "dft", "energy_above_hull_meV_per_atom": 71, "magnetic_order": "antiferromagnetic"}, "notes_on_the_results": {"notes": ["Spin–orbit coupling is added to the collinear state by second variation. In r²SCAN the spin moments within atomic spheres are V ±1.48, Co ±0.77 μB. The magnetic atoms are taken to be those of V and Co.", "The spins lie in the plane at right angles to c. Along c they cost 0.0267 meV per magnetic atom more, so K = −0.308 MJ/m³, to within about 0.030 from the k-points and how they are summed.", "In meV per magnetic atom, the energy along a less that along c is made of −0.0357 from spin–orbit coupling in second variation with smearing, −0.0022 from removing the smearing and +0.0112 from the dipolar fields between the atoms (without a sample's shape). Half the change in each element's spin–orbit energy is V −0.0094, Co −0.0242, Si −0.0001. That splits what two elements cause together equally between them, and would add up to the first part if second order were exact.", "Orbital moments are means over a site's atoms, projected on orthogonalised (Löwdin) atomic orbitals, in second variation, and positive where parallel to the atom's spin.", "The dipolar part is summed over the spin density of the run without spin–orbit coupling. It leaves out each atom's field on itself, taking an atom to be all the points that lie nearest to it. With touching spheres as the atoms, it would be +0.0117 meV per magnetic atom, in place of +0.0112.", "In its projected form, r²SCAN sees the spin density only along the direction that is being tested, so a tilt of the spins away from that direction has no exchange field. Symmetry lets the spins cant when they lie along some of these directions. The projected form leaves out the energy of that canting, which can exceed the whole anisotropy, and reverse its sign.", "The finest k-mesh has 8,640 points. The directions' energies are summed on it by tetrahedra, which have no smearing but converge more slowly with the k-mesh. The density, the spin and orbital moments and the elements' shares have a Gaussian smearing of 0.1 eV. The PAW data and the cutoff, of 561 eV, are the defaults of the DFT code."]}, "run_times": {"this_property": ["r²SCAN single point (12 atoms, 320 k-points, spin-polarised): 83 s on 4 vCPUs (Intel Xeon).", "NumPy and SciPy, dipolar sum over the spin density: 14 s on 4 vCPUs (Intel Xeon).", "r²SCAN single point with force-theorem magnetic anisotropy, continued from the converged state, 2 runs (12 atoms, 320 k-points, spin-polarised): 13 min (2,560-point k-mesh for the non-self-consistent bands) and 27 min (8,640-point k-mesh for the non-self-consistent bands) on 4 vCPUs (Intel Xeon).", "Together these used 2.7 vCPU-hours."]}}